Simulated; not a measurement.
{"material": "amorphous Si₆₁Al₂₄Ca₁₅ oxynitride with 16% N", "nominal_atomic_percent": {"Al": 9.22, "Ca": 5.77, "N": 9.85, "O": 51.72, "Si": 23.44}, "how_its_cells_were_made": "The learned potential PET-MAD-S 1.6 cooled 6 melts of about 101 atoms (starting temperature 4000 to 4400 K) at 89 to 97 K/ps, with its pressure corrected to DFT's, to 45% of their starting temperature, and then to 300 K in a few ps. VASP, in r²SCAN+rVV10 without spin, then relaxed each glass's atoms and volume at 0 K. Springs kept the hot anions from pairing. So fast a quench leaves more disorder than a real glass has, and the composition may really crystallise or unmix.", "cell": "Number 2 of 6. One cell's values scatter about the glass's.", "atoms_in_the_cell": {"Al": 8, "Ca": 6, "N": 10, "O": 51, "Si": 24}, "structure": {"method": "A learned potential's quench, last relaxed in r²SCAN+rVV10 by our DFT code.", "cubic_cell_side_angstrom": 11.212, "positions_angstrom": {"Al": [[6.57, 0.86, 0.43], [1.39, 6.16, 7.0], [3.04, 4.26, 6.28], [7.6, 3.59, 7.93], [7.41, 2.61, 4.42], [0.4, 6.51, 10.56], [4.03, 10.7, 5.65], [1.23, 3.02, 4.14]], "Ca": [[9.58, 7.9, 1.5], [3.87, 0.03, 11.1], [4.45, 2.36, 2.21], [4.57, 10.44, 8.38], [11.12, 2.87, 7.2], [11.14, 3.61, 11.02]], "N": [[7.77, 8.86, 9.24], [1.13, 10.77, 3.41], [3.92, 10.84, 3.86], [0.18, 9.82, 5.99], [1.76, 8.38, 4.84], [1.68, 7.9, 10.75], [5.35, 2.16, 0.05], [10.43, 8.13, 10.4], [7.1, 2.4, 6.34], [9.68, 9.97, 8.17]], "O": [[10.43, 9.3, 3.34], [10.28, 0.63, 1.98], [4.65, 0.96, 6.39], [9.69, 3.18, 2.02], [6.24, 10.55, 10.69], [9.44, 0.63, 6.33], [10.4, 5.41, 3.35], [5.72, 4.96, 0.1], [1.31, 4.05, 2.66], [10.35, 5.41, 9.65], [3.65, 6.6, 9.38], [0.79, 10.54, 9.94], [8.26, 4.09, 4.14], [0.51, 0.61, 7.66], [6.56, 10.38, 4.28], [11.1, 5.31, 7.13], [3.9, 3.92, 9.79], [0.19, 9.63, 1.05], [1.6, 5.15, 10.26], [5.74, 0.35, 1.96], [10.7, 3.0, 4.46], [5.64, 2.45, 4.25], [2.41, 5.88, 5.48], [7.76, 9.16, 6.41], [6.4, 3.63, 9.11], [7.25, 0.09, 7.81], [9.64, 7.32, 7.95], [2.89, 0.6, 9.14], [11.19, 5.87, 1.0], [4.01, 7.02, 0.63], [3.97, 9.17, 10.09], [8.56, 4.95, 7.63], [0.67, 2.12, 9.63], [5.3, 8.98, 2.47], [2.48, 1.88, 3.79], [8.18, 1.43, 0.67], [8.19, 1.48, 3.38], [5.18, 9.47, 6.25], [4.03, 7.04, 3.83], [1.51, 7.79, 7.5], [2.5, 4.99, 7.81], [8.12, 9.25, 0.82], [6.44, 7.78, 4.53], [6.04, 6.48, 2.2], [1.57, 6.63, 2.96], [8.85, 2.32, 8.18], [1.7, 3.33, 5.81], [4.62, 3.66, 6.33], [2.82, 0.71, 1.59], [2.79, 10.1, 6.77], [6.37, 7.62, 11.03]], "Si": [[10.57, 10.83, 7.04], [9.0, 1.64, 2.01], [5.55, 6.49, 0.61], [0.53, 9.5, 4.38], [9.73, 3.92, 3.54], [5.45, 7.56, 3.24], [1.29, 0.71, 9.16], [5.41, 10.48, 3.1], [2.58, 0.39, 3.14], [0.56, 9.15, 10.73], [2.96, 5.14, 9.41], [11.07, 10.53, 2.32], [1.65, 9.01, 6.47], [2.49, 7.0, 4.24], [6.52, 9.17, 5.38], [0.57, 5.47, 2.45], [8.16, 1.28, 7.15], [9.49, 8.49, 9.08], [9.85, 5.74, 8.13], [5.41, 3.59, 10.38], [5.37, 2.31, 5.88], [7.09, 9.11, 10.82], [3.34, 7.77, 10.52], [7.99, 9.84, 7.88]]}}, "density": {"method": "The volume that VASP's r²SCAN+rVV10 gave after the learned potential's quench.", "known_error": "It was 4% from the measured density (root mean square) in 45 oxide glasses and dense films.", "g_per_cm3": 2.46}, "thermal_conductivity": {"method": "Calculated by the harmonic theory of Allen and Feldman, in r²SCAN+rVV10 without spin, by our plane-wave PAW DFT code. That relaxed the cell's atoms again at its volume, to 0.003 eV/Å, and found its force constants by perturbation theory, at 500 eV and Γ. They were interpolated to 4×4×4 wavevectors, with the long-ranged forces of the Born charges. A mode's diffusivity sums its couplings to the others by the heat flux, and we gave that sum's delta function a Gaussian's standard deviation of 1.5 meV, which is four spacings of the lower half of the modes. The modes have Bose–Einstein statistics, and the structure is frozen at every temperature. Anharmonicity, the long free paths of sound waves, any electrons' heat and a film's interfaces are left out.", "known_error": "It usually reads low, and it failed its check on films. For about 55 bulk oxide glasses at room temperature, it gave a median 0.8 of the measured value, and 0.65 to 1.1 for eight in ten. About a quarter of those were measured as diffusivities, which we multiplied by our own heat capacities. For 19 oxide and nitride films the median was 0.8 too, but that range was 0.5 to 1.6, and it predicted the changes between one laboratory's films no better than assuming none. In–Zn and In–Ga–Zn oxides read 0.45 to 0.75, and no oxide of Hf or Zr could be checked. Other temperatures are nearly unchecked, and the cold values can be much lower still, as Si₃N₄'s was at 100 K.", "at_300_k_w_per_m_k": 0.872, "along_x_y_and_z_at_300_k_w_per_m_k": [0.862, 0.915, 0.841], "by_temperature_w_per_m_k": {"100 K": 0.426, "150 K": 0.599, "200 K": 0.72, "250 K": 0.807, "300 K": 0.872, "400 K": 0.962, "500 K": 1.02, "600 K": 1.05}}, "dielectric_response": {"method": "Perturbation theory in r²SCAN+rVV10 by our DFT code, on a shifted 2×2×2 mesh, with the ions' part from the harmonic modes at Γ. One soft mode can dominate that part in a cell.", "known_error": "These weren't themselves checked against measurements. In 356 oxide cells both constants were a median 2% above those of a method in VASP, whose static constant erred by about 25% against measured oxides. That one was 1.6 to 1.8 times too high for five of nine films with much La or Zr, and only 0.4 to 0.6 of the four highest measured constants, those of Nb₂O₅, SrTa₂O₆, LaLuO₃ and a bismuth borate.", "electronic_dielectric_constant": 2.51, "static_dielectric_constant": 6.39, "mean_born_charges_e": {"Al": 2.59, "Ca": 2.35, "N": -2.06, "O": -1.73, "Si": 3.08}}, "run_times": ["r²SCAN+rVV10 relaxation, perturbation theory with a field and Allen–Feldman sums in our DFT code (99 atoms): 451 s on 16 vCPUs (AMD EPYC)."]}